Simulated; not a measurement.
{"formula": "VFePt", "space_group": "Cmcm", "property": "magnetic ground state among collinear orders", "method": {"name": "r²SCAN", "program": "dft", "known_error": "On metals of V to Ni other than oxides and halides in our tests, it told rightly whether a magnet has a net moment or is an antiferromagnet in 82 of 96, made strong magnets' net moments 14% too large on average, and gave moments to 13 of 22 that have no magnetic order. Its competing phases and elements may have used any of our builds. Put on one zero, their energies agreed within 0.13 meV per atom in nine of ten, but about one magnetic run in fifty ended in another state."}, "notes": ["The moments are spins alone, and a site's is that within a sphere whose radius is about 0.4 of its atom's shortest bond.", "The values with spin–orbit coupling rest on a further run, with no atom moved and the spins started along c. All the others leave it out.", "r²SCAN puts the magnetic metals Cr, Fe and Co too low in energy beside many of their compounds, so one that has been made can seem unstable, most of all where that element is among its competing phases.", "Plain r²SCAN's moments in the antiferromagnetic metals that we tested were about right where the measured ones are large, but 1 to 2 μB too high where those are about 2 μB or less. Plain r²SCAN also gives moments, small or large, to many metals that have no magnetic order.", "r²SCAN's large moments on V made several metals' volumes over 5% too large in our tests."], "caution": "Some of these results are doubtful; see the notes after them.", "structure": {"cell": {"a": 3.822, "b": 10.974, "c": 3.95}, "sites": [["V", "4c", 0, 0.0958, 0.25], ["Fe", "4c", 0, 0.7505, 0.25], ["Pt", "4c", 0, 0.4129, 0.25]], "relaxed_in": "r²SCAN", "starting_structure": "a calculated one from the Alexandria database"}, "values": {"magnetic_order": "antiferromagnetic", "kind_of_order_is_decided_in_this_method": true, "net_moment_μB_per_formula_unit": 0.0, "site_moments_μB": {"V": [1.75, -1.75], "Fe": [2.98, -2.98], "Pt": [0.08, -0.08]}, "with_spin_orbit": {"sizes_of_spin_moments_μB": {"V": 1.72, "Fe": 2.97}}, "without_it_on_the_same_k_points": {"sizes_of_spin_moments_μB": {"V": 1.75, "Fe": 2.98}}, "list_of_orders": [{"order": "the ground state's order (spins opposed in all of the Fe–V pairs at 2.56 Å, all at 2.60 Å and all of the V–V pairs at 2.88 Å)", "energy_meV_per_magnetic_atom": -39}, {"order": "Fe opposed to V (spins opposed in all of the Fe–V pairs at 2.56 Å, all at 2.60 Å and none of the V–V pairs at 2.88 Å)", "energy_meV_per_magnetic_atom": 0}, {"order": "spins opposed in none of the Fe–V pairs at 2.56 Å, all at 2.60 Å and all of the V–V pairs at 2.88 Å (1.1 μB on V)", "energy_meV_per_magnetic_atom": 85}]}, "ground_state": {"method": "r²SCAN", "program": "dft", "energy_above_hull_meV_per_atom": 83}, "notes_on_the_results": {"notes": ["By their coarse meshes of k-points, the list's energies can be several meV off.", "Spins are opposed in all of the Fe–V pairs at 2.56 Å and in all at 2.60 Å. The spins form alternating (010) layers, 1.7 to 2.1 Å apart.", "This is the lowest state found from 27 collinear starts. The list's distances and energies, per V or Fe atom, are from rougher runs with fewer k-points, on one structure close to the final one. With the two compared states relaxed and with the full k-points, this state lies 23 meV per V or Fe atom below the state that parallel spins led to. Some spins of a parallel start turned over by themselves, so there is no relaxed parallel state to compare with. The list leaves out further states, from +186 up."]}}